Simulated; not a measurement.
{"formula": "Li7VN4", "space_group": "P4_2/nmc", "property": "Seebeck coefficient against doping and temperature", "of": {"carriers": "holes"}, "method": {"name": "Boltzmann equation at a constant relaxation time, on HSE06's bands with spin–orbit coupling, as our own script fitted them to its levels and r²SCAN's", "program": "The DFT code and BoltzTraP2 26.3.1", "known_error": "In our only tests with gaps over 1 eV in r²SCAN, on three oxides and TiCoSb, whose gaps reach 2.2 eV, it fell short of all 14 measured coefficients, typically by a third."}, "notes": ["BoltzTraP2 interpolated the bands from 55 k-points that symmetry leaves distinct, and misses further points near the edges by about 1 meV.", "Each mass is that of one parabolic band with as many holes and the same conductivity or Seebeck coefficient.", "The values without an axis are for grains of all orientations side by side.", "While one sign of carrier conducts, the coefficient depends on how the relaxation time changes with energy, and not on its length. The second set of values has scattering in proportion to the density of states, which in doped crystals missed measurements by more, nearly always falling short, and sometimes had the wrong sign.", "Doping only moves the Fermi level in the static crystal's bands, which is crude at 10²¹ per cm³. Phonon drag and polarons are left out, and whether the crystal can be so doped or so heated isn't calculated.", "The remaining notes are on the crystal's structure and ground state.", "A real form can lie above another if it is made at high pressure or temperature. DFT can also misrank two forms, as r²SCAN puts rutile above anatase, and hcp Co above bcc.", "The gap in r²SCAN is typically 20 to 30% too narrow, by our tests."], "caution": "Some of these results are doubtful; see the notes after them.", "values": {"net_doping_per_cm3": [1e+18, 1e+19, 1e+20, 1e+21], "seebeck_coefficient_microvolt_per_K": {"300 K": [522, 325, 146, 39], "600 K": [614, 417, 226, 83], "900 K": [677, 479, 286, 129]}, "seebeck_coefficient_with_scattering_by_density_of_states_microvolt_per_K": {"300 K": [468, 274, 105, 13], "600 K": [558, 361, 173, 26], "900 K": [610, 412, 219, 50]}, "seebeck_coefficient_by_axis_microvolt_per_K": {"a": {"300 K": [521, 325, 145, 40], "600 K": [614, 417, 226, 84], "900 K": [676, 478, 284, 125]}, "c": {"300 K": [522, 326, 146, 38], "600 K": [614, 417, 225, 80], "900 K": [683, 485, 293, 149]}}, "conductivity_over_relaxation_time_1e18_per_ohm_m_s": {"300 K": [0.024, 0.24, 2.3, 19], "600 K": [0.022, 0.22, 2.2, 18], "900 K": [0.02, 0.2, 1.9, 16]}, "conductivity_over_relaxation_time_by_axis_1e18_per_ohm_m_s": {"a": {"300 K": [0.03, 0.3, 2.9, 24], "600 K": [0.028, 0.28, 2.7, 22], "900 K": [0.025, 0.25, 2.4, 20]}, "c": {"300 K": [0.011, 0.11, 1.1, 9.3], "600 K": [0.011, 0.11, 1.0, 8.5], "900 K": [0.0096, 0.095, 0.93, 7.7]}}, "fermi_level_below_the_valence_band_top_eV": {"300 K": [-0.09, -0.03, 0.05, 0.26], "600 K": [-0.24, -0.12, 0.01, 0.24], "900 K": [-0.42, -0.24, -0.05, 0.2]}, "conductivity_mass_in_electron_masses": {"300 K": [1.2, 1.2, 1.2, 1.5], "600 K": [1.3, 1.3, 1.3, 1.6], "900 K": [1.4, 1.4, 1.5, 1.8]}, "seebeck_mass_in_electron_masses": {"300 K": [1.2, 1.2, 1.3, 1.3], "600 K": [1.3, 1.3, 1.3, 1.5], "900 K": [1.4, 1.4, 1.4, 1.7]}, "highest_power_factor_over_relaxation_time_1e10_W_per_m_K2_s": {"300 K": 4.9, "600 K": 13, "900 K": 26}, "doping_at_that_power_factor_per_cm3": {"300 K": 1e+20, "600 K": 4e+20, "900 K": 1e+21}, "seebeck_coefficient_at_that_power_factor_microvolt_per_K": {"300 K": 138, "600 K": 135, "900 K": 129}, "gap_of_these_bands_eV": 3.47}, "structure": {"origin_choice": 2, "cell": {"a": 6.708, "c": 4.841}, "sites": [["Li", "2a", 0.75, 0.25, 0.75], ["Li", "4d", 0.25, 0.25, 0.1696], ["Li", "8f", 0.0136, 0.9864, 0.25], ["V", "2b", 0.75, 0.25, 0.25], ["N", "8g", 0.25, 0.5251, 0.9623]], "relaxed_in": "r²SCAN", "starting_structure": "a measured one from the Crystallography Open Database"}, "ground_state": {"method": "r²SCAN", "program": "dft", "energy_above_hull_meV_per_atom": 8, "magnetic_order": "none"}, "notes_on_the_results": {"notes": ["The bands are r²SCAN's, corrected by a fit to HSE06's own levels at 59 k-points. Near the edges the fit misses a point that is left out of it by about 22 meV, on average.", "The bands have a gap of 3.47 eV, against a gap of 2.62 eV in r²SCAN with spin–orbit coupling.", "Within 0.3 eV of their top, the valence bands have maxima at Γ (one valley).", "The highest power factor is sought among the dopings of 10¹⁷ to 10²¹ per cm³ that give the coefficient the carriers' own sign, and leave the Fermi level within 0.5 eV of the gap. At 900 K it is still rising at one of those limits.", "The remaining notes are on the crystal's structure and ground state.", "The crystal lies 8 meV per atom above another structure of this formula, in space group Pa-3."]}, "run_times": {"this_property": ["r²SCAN+SOC single point with band energies, 3 runs (24 atoms, 48 k-points): from 7 s (bands at 7 k-points) to 17 s (bands at 52 k-points) on 16 vCPUs (AMD EPYC), summing to 35 s.", "Gaussian-process model of a hybrid's correction to the bands, 4 runs: 1 to 2 s each on 4 vCPUs (AMD EPYC), summing to 5 s.", "HSE06+SOC single point with band energies, 3 runs (24 atoms, 16 k-points, light settings): from 95 s (bands at 20 k-points) to 1.9 min (bands at 16 k-points) on 16 vCPUs (AMD EPYC), summing to 5.2 min.", "BoltzTraP2, band interpolation and Boltzmann transport (24 atoms, 13 bands, 55 irreducible k-points): 4 s on 4 vCPUs (AMD EPYC).", "BoltzTraP2, band interpolation and search for valleys (24 atoms, 13 bands, 55 irreducible k-points): 2 s on 4 vCPUs (AMD EPYC).", "Together these used 94 vCPU-minutes."]}}